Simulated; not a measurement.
{"formula": "C15H10BrClO3S", "space_group": "P-1", "property": "Bader charges", "method": {"name": "r²SCAN+rVV10, with Bader's analysis of the density", "program": "our DFT code", "known_error": "In our tests on over 100 crystals, our DFT code's and VASP's mean charges of an element differed by 0.01 e in the median, and by about 0.3 e at most, in perchlorates, where our DFT code's match a calculation with all the electrons."}, "notes": ["Sites are numbered by element in the order of the structure's list, and are given only where an element's atoms differ by 0.05 e or more.", "A Bader charge is not an oxidation state: in a salt it's usually smaller, and in an alloy it also counts how the atoms share the space.", "Our own script averages the atoms' charges, and gives any maximum of the density on a bond between two like atoms of a non-metal or metalloid to those atoms.", "The remaining notes are on the crystal's structure and ground state.", "In a crystal of molecules, the gap in r²SCAN+rVV10 was typically 35 to 45% narrower than by G₀W₀ in our tests."], "values": {"mean_charges_e": {"C": 0.04, "H": 0.09, "O": -1.3, "S": 2.71, "Br": -0.05, "Cl": -0.26}, "charges_of_unlike_sites_e": {"C1": -0.1, "C2": 0.03, "C3": 0.03, "C4": 0.03, "C5": 0.02, "C6": 0.44, "C7": 0.04, "C8": 0.0, "C9": 0.5, "C10": -0.01, "C11": -0.02, "C12": 0.01, "C13": 0.05, "C14": -0.21, "C15": -0.18, "O1": -1.15, "O2": -1.38, "O3": -1.38}, "mean_basin_volumes_Å3": {"C": 10.4, "H": 6.4, "O": 16.7, "S": 6.6, "Br": 36.5, "Cl": 30.1}}, "structure": {"cell": {"a": 7.007, "b": 10.287, "c": 10.934, "alpha": 70.04, "beta": 88.68, "gamma": 70.66}, "sites": [["C", "2i", 0.1138, 0.384, 0.2936], ["C", "2i", 0.1168, 0.1606, 0.8685], ["C", "2i", 0.1552, 0.1277, 0.7553], ["C", "2i", 0.1772, 0.4251, 0.3898], ["C", "2i", 0.1763, 0.4226, 0.1686], ["C", "2i", 0.2037, 0.0474, -0.0151], ["C", "2i", 0.2768, 0.9862, 0.7629], ["C", "2i", 0.297, 0.9088, 0.333], ["C", "2i", 0.2981, 0.9226, 0.1947], ["C", "2i", 0.3069, 0.5059, 0.3608], ["C", "2i", 0.3066, 0.5032, 0.1399], ["C", "2i", 0.3271, 0.9055, -0.0063], ["C", "2i", 0.3655, 0.8729, 0.8799], ["C", "2i", 0.3723, 0.5434, 0.2364], ["C", "2i", 0.3874, 0.8269, 0.1314], ["H", "2i", 0.0272, 0.2703, 0.865], ["H", "2i", 0.0935, 0.2121, 0.6606], ["H", "2i", 0.1292, 0.3936, 0.487], ["H", "2i", 0.1269, 0.3892, 0.0947], ["H", "2i", 0.1479, 0.9108, 0.3662], ["H", "2i", 0.3243, 1.0025, 0.3446], ["H", "2i", 0.3576, 0.5374, 0.4357], ["H", "2i", 0.3561, 0.5333, 0.0429], ["H", "2i", 0.4132, 0.807, 0.3934], ["H", "2i", 0.4617, 0.7654, 0.8819], ["O", "2i", 0.1866, 0.0568, 0.1069], ["O", "2i", 0.339, 0.393, 0.8989], ["O", "2i", 0.3594, 0.3788, 0.6748], ["S", "2i", 0.4585, 0.3565, 0.7982], ["Br", "2i", 0.0588, 0.7292, 0.6655], ["Cl", "2i", 0.3228, 0.9517, 0.6178]], "relaxed_in": "r²SCAN+rVV10", "starting_structure": "a measured one from the Crystallography Open Database"}, "ground_state": {"method": "r²SCAN+rVV10", "program": "our DFT code", "energy_above_hull_meV_per_atom": 271, "magnetic_order": "none"}, "run_times": {"this_property": ["Our DFT code, r²SCAN+rVV10 single point with Bader charges (62 atoms, 72 k-points): 62 s on 16 vCPUs (Intel Xeon)."]}}